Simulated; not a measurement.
{"formula": "Ti6CO2", "space_group": "Pnnm", "property": "electric field gradients and quadrupole couplings", "method": {"name": "r²SCAN", "program": "dft", "known_error": "In our tests on 74 crystals, 83 quadrupole couplings of various elements lay typically 10% from the measured ones, and within 25% four times in five, though small ones can be far off."}, "notes": ["The gradients are for atoms at rest. Vzz is the tensor's principal value of largest size. A coupling is the size of eQVzz/h, for the isotope's tabulated quadrupole moment Q (Stone, IAEA, INDC(NDS)-0833, 2021). A site's number counts its element's sites in the structure's order."], "caution": "Some of these results are doubtful; see the notes after them.", "structure": {"cell": {"a": 4.769, "b": 5.206, "c": 8.977}, "sites": [["Ti", "4g", 0.2527, 0.33, 0], ["Ti", "8h", 0.2474, 0.3319, 0.333], ["C", "2a", 0, 0, 0], ["O", "4f", 0, 0.5, 0.1632]], "relaxed_in": "r²SCAN", "starting_structure": "a calculated one from the Alexandria database"}, "values": {"sites": {"Ti1": {"Vzz_1e21_V_per_m2": -3.8, "asymmetry": 0.22, "Vzz_axis": "towards a neighbouring C", "isotope": "49Ti", "quadrupole_coupling_size_MHz": 22.7, "highest_NQR_line_MHz": 4.83}, "Ti2": {"Vzz_1e21_V_per_m2": -3.3, "asymmetry": 0.31, "Vzz_axis": "towards a neighbouring C", "isotope": "49Ti", "quadrupole_coupling_size_MHz": 19.7, "highest_NQR_line_MHz": 4.18}, "C": {"Vzz_1e21_V_per_m2": -0.45, "asymmetry": 0.25}, "O": {"Vzz_1e21_V_per_m2": 0.41, "asymmetry": 0.65, "isotope": "17O", "quadrupole_coupling_size_MHz": 0.254, "highest_NQR_line_MHz": 0.071}}}, "ground_state": {"method": "r²SCAN", "program": "dft", "energy_above_hull_meV_per_atom": 30, "magnetic_order": "none"}, "notes_on_the_results": {"notes": ["At C and O, a coarser mesh of k-points may change the gradient by up to a quarter, or by 0.04 × 10²¹ V/m² where it is small."]}, "run_times": {"this_property": ["r²SCAN single point with electric field gradients, 2 runs (18 atoms): 12 s (392 k-points) and 19 s (810 k-points) on 16 vCPUs (AMD EPYC)."]}}